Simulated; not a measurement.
{"formula": "BaAuGe", "space_group": "P2_13", "property": "optical response and colour of a metal", "method": {"name": "r²SCAN", "program": "dft", "known_error": "In our tests on 21 metals, its reflectance near 633 nm missed the measured one by 4 percentage points in the median, but by 19 to 28 in copper, TiN and AuAl₂, and in an earlier test by 38 in VN."}, "notes": ["The spectrum is that of independent particles, without local fields or spin–orbit coupling. The free electrons' damping isn't calculated, but taken as 0.1 eV. The transitions between bands are smeared by 0.1 eV, and their lifetimes, which would smooth peaks and dips, are left out.", "A reflectance is a flat surface's at normal incidence, and the colour is that of its mirror reflection in daylight. They and ε are means over polarisations. The film is free-standing and has that mean ε, and the sunlight is AM1.5G. The sphere is far smaller than the wavelength, and a value for a range is a mean over photon energy. The dip is the lowest clear local minimum from 390 to 750 nm, and its place is only rough.", "r²SCAN puts the filled d bands of Au too high, so any transitions from them begin too low, in a true metal by some tenths of an eV."], "caution": "Some of these results are doubtful; see the notes after them.", "values": {"unscreened_plasma_energy_of_free_electrons_eV": null, "lowest_plasmon_eV": null, "interband_onset_eV": null, "reflectance_percent": {"450 nm": 39, "550 nm": 42, "633 nm": 42, "650 nm": 41}, "permittivity_at_633_nm": {"ε1": 5.5, "ε2": 13}, "dip_in_reflectance": {"wavelength_nm": 480, "reflectance_percent": 34}, "interband_ε2": {"0.5 eV": 51, "0.75 eV": 47, "1 eV": 11, "1.25 eV": 13, "1.5 eV": 18, "2 eV": 14, "3 eV": 18, "5 eV": 5.2}, "colour_CIELAB": {"L*": 70, "a*": 2, "b*": 3, "C*": 4}, "sunlight_absorbed_by_an_opaque_piece_percent": 54, "daylight_through_a_10_nm_film_percent": 35, "absorption_of_a_small_sphere_in_water_um2_per_um3": {"400 to 700 nm": 15, "700 to 1350 nm": 7.7}, "mean_interband_ε2_from_800_to_2500_nm": 26}, "structure": {"cell": {"a": 6.941}, "sites": [["Ba", "4a", 0.1092, 0.1092, 0.1092], ["Au", "4a", 0.4025, 0.4025, 0.4025], ["Ge", "4a", 0.8233, 0.8233, 0.8233]], "relaxed_in": "r²SCAN", "starting_structure": "a calculated one from the Alexandria database"}, "ground_state": {"method": "r²SCAN", "program": "dft", "energy_above_hull_meV_per_atom": 32, "magnetic_order": "none"}, "notes_on_the_results": {"notes": ["In this method it is a semimetal, whose few free carriers depend on how the Fermi level is smeared. Their plasma energy comes out about 1.4 eV, which is too rough to count as a value, and the plasmon gets none either.", "Up to 8 eV, the mean ε₂ of the transitions between bands has local peaks of 56 at 0.6 eV, 18 at 1.5 eV and 18 at 3.0 eV. It is already over 1 at 0.3 eV, the lowest energy that is looked at, so no onset is given.", "Between 0.5 and 5 eV, a small sphere of it in water absorbs with its most prominent peak at 1.04 eV, where its cross-section for each volume is 11 μm² per μm³ and ε is −1.9 + 9.9i. By 5 eV that cross-section has risen further, to 82. The sphere's plasmon needs ε₁ near −3.5 and a small ε₂."]}, "run_times": {"this_property": ["r²SCAN single point with independent-particle optics (12 atoms, 250 k-points, 199 bands, k·p interpolation between the k-points): 2.4 min on 4 vCPUs (AMD EPYC)."]}}